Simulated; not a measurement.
{"material": "amorphous Si₈₁H₁₉ at 2.291 g/cm³", "nominal_atomic_percent": {"H": 19.0, "Si": 81.0}, "how_its_cells_were_made": "Learned potentials (NEPs) cooled 6 melts of about 116 atoms (starting temperature 1900 to 2000 K) at 4.1 to 280 K/ps, at the stated density. Of several coolings of each, the amorphous one of lowest energy was annealed by the learned potential PET-MAD. The amorphous ones were 5 from NEP89 and 1 from the NEP fitted to PBEsol. VASP, in r²SCAN+rVV10 without spin, then relaxed each glass's atoms at 0 K. Springs hindered gas molecules from forming while it was hot. The density is an input. So fast a quench leaves far more dangling bonds than a real film has, and the composition may really crystallise or unmix.", "cell": "Number 5 of 6. One cell's values scatter about the glass's.", "atoms_in_the_cell": {"H": 22, "Si": 94}, "structure": {"method": "A learned potential's quench, last relaxed in r²SCAN+rVV10 by our DFT code.", "cubic_cell_side_angstrom": 12.45, "positions_angstrom": {"H": [[2.18, 8.74, 2.01], [7.07, 9.91, 0.55], [9.61, 5.97, 0.48], [5.82, 5.75, 11.14], [5.56, 5.64, 2.06], [9.83, 4.21, 10.86], [2.72, 6.66, 2.36], [7.45, 5.64, 0.43], [5.96, 9.48, 10.66], [4.86, 11.07, 0.56], [4.37, 6.62, 0.48], [9.77, 6.25, 9.49], [8.9, 3.68, 1.61], [8.09, 5.38, 10.56], [11.93, 7.56, 2.46], [6.06, 12.36, 11.71], [6.39, 11.29, 9.26], [7.32, 6.14, 7.76], [7.62, 7.79, 9.51], [7.81, 9.61, 11.25], [7.42, 6.65, 2.4], [4.65, 8.12, 1.51]], "Si": [[10.37, 0.83, 1.22], [5.01, 0.98, 3.09], [10.64, 9.1, 9.91], [1.72, 8.37, 0.64], [1.52, 12.4, 4.28], [2.67, 3.6, 3.27], [5.86, 5.38, 5.07], [2.26, 11.65, 6.53], [10.51, 9.23, 7.58], [3.43, 3.56, 9.78], [3.16, 1.1, 12.07], [7.51, 3.04, 7.63], [7.36, 1.4, 5.98], [9.07, 0.48, 3.06], [9.07, 9.51, 2.92], [1.89, 8.01, 8.59], [0.08, 2.63, 10.02], [11.52, 10.54, 5.96], [3.67, 7.27, 9.96], [3.47, 11.57, 0.78], [4.48, 2.96, 1.98], [3.09, 6.72, 12.18], [9.11, 0.05, 11.87], [6.37, 5.03, 7.38], [8.29, 4.02, 2.93], [1.33, 4.55, 10.09], [3.39, 11.83, 3.05], [2.74, 1.63, 8.38], [12.24, 2.23, 1.22], [5.42, 8.89, 7.44], [10.29, 9.48, 0.95], [9.58, 5.58, 4.05], [2.07, 10.31, 11.94], [0.46, 9.15, 4.58], [6.94, 1.91, 9.5], [7.06, 5.04, 11.57], [9.93, 5.46, 6.38], [6.0, 4.43, 2.82], [4.88, 9.22, 9.67], [5.65, 0.09, 8.9], [4.07, 3.19, 12.09], [8.74, 2.28, 4.39], [2.95, 4.63, 6.92], [11.0, 6.02, 12.39], [11.74, 5.2, 3.32], [5.37, 8.63, 2.7], [11.59, 11.33, 1.25], [3.36, 7.98, 6.78], [4.39, 5.36, 8.66], [11.92, 7.85, 0.99], [7.0, 10.12, 2.02], [2.55, 9.6, 5.42], [2.33, 5.91, 3.58], [10.56, 2.29, 5.8], [8.59, 10.54, 7.93], [4.12, 3.55, 5.14], [5.82, 10.53, 5.81], [11.96, 10.96, 9.68], [12.39, 4.56, 1.11], [10.17, 12.14, 8.64], [0.24, 11.65, 11.73], [12.26, 3.34, 4.63], [1.33, 10.33, 8.34], [10.33, 3.2, 9.89], [3.73, 6.23, 5.35], [6.37, 2.8, 11.6], [0.98, 1.98, 3.26], [7.55, 8.39, 8.14], [9.18, 7.61, 6.71], [0.89, 1.39, 11.81], [6.92, 12.44, 2.29], [4.49, 2.78, 7.46], [6.81, 7.13, 3.68], [2.03, 4.68, 12.34], [7.93, 11.51, 5.91], [12.19, 5.8, 6.7], [0.5, 1.82, 7.89], [4.57, 12.2, 6.8], [0.35, 6.32, 8.88], [10.95, 6.82, 10.2], [11.42, 0.34, 6.79], [9.13, 1.26, 9.94], [0.4, 6.78, 4.63], [4.33, 10.04, 4.1], [8.87, 7.77, 4.42], [12.31, 11.04, 3.39], [9.77, 3.55, 7.64], [3.66, 0.3, 10.0], [9.84, 11.16, 4.37], [9.19, 10.14, 11.44], [0.83, 3.77, 6.63], [7.0, 0.72, 0.1], [3.04, 10.58, 9.88], [5.17, 1.46, 5.35]]}}, "density": {"method": "It's an input.", "g_per_cm3": 2.29}, "pressure": {"method": "The static pressure at that density, in r²SCAN+rVV10 by our DFT code.", "known_error": "It was within 1.5 GPa of VASP's in 19 films. It depends on the quench, and isn't a prediction of a deposited film's stress.", "gpa": 5.2}, "thermal_conductivity": {"method": "Calculated by the harmonic theory of Allen and Feldman, in r²SCAN+rVV10 without spin, by our plane-wave PAW DFT code. That relaxed the cell's atoms again at its volume, to 0.003 eV/Å, and found its force constants by perturbation theory, at 500 eV and the k-point (¼, ¼, ¼). They were interpolated to 4×4×4 wavevectors. The long-ranged forces of the Born charges are left out in this cell, where the filled and empty levels at that k-point, which may be a defect's, lie within 0.5 eV, and the levels there are smeared by 0.05 eV. A mode's diffusivity sums its couplings to the others by the heat flux, and we gave that sum's delta function a Gaussian's standard deviation of 1.1 meV, which is four spacings of the lower half of the modes. The modes have Bose–Einstein statistics, and the structure is frozen at every temperature. Anharmonicity, the long free paths of sound waves, any electrons' heat and a film's interfaces are left out.", "known_error": "It failed its check, and can read far too low. For 17 films of silicon nitride, silicon and carbon at room temperature, it gave a median 0.7 of the measured value, and 0.4 to 1.0 for eight in ten. It told them apart no better than one constant does. Hydrogenated silicon came out at a third of the measured value, and a bulk diamond-like carbon at under a tenth. Three carbon films read 0.8 to 1.5 at room temperature, and 0.4 to 0.9 at 100 K.", "cautions": ["Some of these results are doubtful; see the notes after them."], "at_300_k_w_per_m_k": 0.603, "along_x_y_and_z_at_300_k_w_per_m_k": [0.568, 0.639, 0.6], "by_temperature_w_per_m_k": {"100 K": 0.37, "150 K": 0.476, "200 K": 0.539, "250 K": 0.578, "300 K": 0.603, "400 K": 0.631, "500 K": 0.645, "600 K": 0.653}, "notes_on_the_results": {"cautions": ["In this cell, halving or doubling the Gaussian changes the value at 100 K by 10%."]}}, "run_times": ["r²SCAN+rVV10 relaxation, perturbation theory and Allen–Feldman sums in our DFT code (116 atoms): 2,181 s on 16 vCPUs (AMD EPYC)."]}